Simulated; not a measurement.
{"formula": "AcPaS4", "space_group": "P4/mmm", "property": "spin–orbit splittings at the band edges", "method": {"name": "r²SCAN with spin–orbit coupling", "program": "dft", "known_error": "In our tests on 11 semiconductors with no atom heavier than tellurium, r²SCAN's split-off energies were typically 5% under the measured ones (in Carrier and Wei, arXiv:cond-mat/0403409), while its gaps are usually too narrow, and its spin splittings have had only one test against measurement (Sakano et al., arXiv:1205.3005)."}, "notes": ["The bands, and so the gap, were made self-consistent with spin–orbit coupling, with no atom moved.", "The crystal has an inversion, which with time reversal keeps every level twofold, so no band's spins are split.", "The remaining notes are on the crystal's structure and ground state.", "Few compounds of Pa have been made, so a missing competing phase is likelier than usual.", "With spin–orbit coupling a gap in r²SCAN+rVV10 is usually too narrow, so it needn't be nearer the real one than the gap without."], "caution": "The crystal's structure or ground state is in some doubt; see the notes after the results.", "values": {"r²SCAN_gap_without_the_coupling_eV": 0.6, "r²SCAN_gap_with_the_coupling_eV": 0.49, "valence_top_at": "M", "conduction_bottom_at": "A", "valence_spin_splitting_meV": 0, "valence_spin_splitting_coefficient_α_eV_Å": 0, "conduction_spin_splitting_meV": 0, "conduction_spin_splitting_coefficient_α_eV_Å": 0}, "structure": {"cell": {"a": 4.68, "c": 6.83}, "sites": [["Ac", "1a", 0, 0, 0], ["Pa", "1d", 0.5, 0.5, 0.5], ["S", "4i", 0, 0.5, 0.2748]], "relaxed_in": "r²SCAN+rVV10", "starting_structure": "a calculated one from the Alexandria database"}, "ground_state": {"method": "r²SCAN+rVV10", "program": "dft", "energy_above_hull_meV_per_atom": 24, "magnetic_order": "none"}, "notes_on_the_results": {"notes": ["Without the coupling, neither edge is a threefold level that lies clear of the other bands, so no split-off energy is given.", "The remaining notes are on the crystal's structure and ground state.", "At its size, the gap in r²SCAN+rVV10 is typically 20 to 40% too narrow, by our tests, and can be under half the real one."]}, "run_times": {"this_property": ["r²SCAN single point, 2 runs (6 atoms): 7 s (64 k-points) and 14 s (256 k-points) on 4 vCPUs (AMD EPYC).", "r²SCAN single point with band energies, 3 runs (6 atoms, 150 k-points): from 9 s (bands at 18 k-points) to 14 s (bands at 97 k-points) on 4 vCPUs (AMD EPYC), summing to 32 s.", "r²SCAN+SOC single point with band energies (6 atoms, 96 k-points, with a search for the band edges over many further k-points): 33 s on 16 vCPUs (AMD EPYC).", "Together these used 12 vCPU-minutes."]}}